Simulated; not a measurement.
{"material": "amorphous SiO₂/largely crystalline HfO₂ with an oxide layer of Po", "family": "dipole layers between amorphous silica and largely crystalline hafnia", "design": {"dopant": "Po", "codopant": null, "share": 50}, "added_cations_1e14_per_cm2": {"Po": 7.26}, "method": "Learned potentials made this structure. NEP89 quenched the two films, and PET-MAD relaxed them, and then, with every mass set to 25 u, melted the middle of the stack at 5000 K, held it at 3200 K for 4.5 ps, cooled it to 1400 K in 9 ps and then to 100 K, and relaxed it. r²SCAN at 500 eV (PAW, Γ point, dipole correction) then relaxed it for up to 12 steps, towards 0.12 eV/Å. Atoms tagged 0 stayed where the potentials put them, and those tagged 2 moved as one body. The undoped stacks' and crystalline oxides' values were calculated beforehand in the DFT code, with the same PAW files. A threshold shift is the vacuum step of a blank, which is the same stack with a layer of HfO₂, less this stack's.", "check_against_measurements": "This method missed its check: for six elements, differences between mean shifts were 0.32 V off, where 0.25 was allowed and predicting no change gives 0.44. That supports a large change's direction, and not its size. The other quantities are unchecked. No measured shift was compared for Po.", "limits": "There is no silicon channel, gate metal or fixed charge, and the layer was put at the interface by hand. The potentials have no explicit long-range electrostatics. PET-MAD's energies favour large dipoles more than r²SCAN's do, so it probably exaggerates differences between layers. The slab's free faces can set its gap. The melt's height is fixed by an assumed volume for each oxide, which the added thickness mostly repeats.", "note": "This is one small glass. Its step scatters from glass to glass by 0.6 to 1.2 V, depending on the layer, so only the mean of many is a prediction. A state's shares are as the DFT code divides it among the atoms, and another division would give other shares.", "zero_of_the_shifts": "The blank only adds HfO₂ to HfO₂, which should shift nothing, yet its vacuum step lies 0.26 ± 0.05 V from that of the stack with no layer, for an unknown cause. So the zero of these shifts is unsure by about that much, and those from the blank were mostly more negative than the measured ones.", "threshold_shift_of_all_cells_V": {"mean": -0.785, "standard_error": 0.059, "cells": 126, "mean_from_the_stack_with_no_layer": -0.517}, "r2SCAN": {"vacuum_step_hafnia_less_silica_eV": -0.911, "slab_gap_eV": 3.017, "highest_filled_state_shares": {"O": 0.95, "Si": 0.0, "Hf": 0.04, "Po": 0.0}, "lowest_empty_state_shares": {"O": 0.48, "Si": 0.03, "Hf": 0.01, "Po": 0.47}, "threshold_shift_V": -0.234, "largest_force_left_eV_per_angstrom": 0.628, "dopants": {"Po": {"effective_coordination_number": 4.14, "oxygen_bond_angstrom": 2.117, "share_of_its_oxygens_on_Si": 0.34, "share_of_its_oxygens_on_Hf": 0.55}}, "Si_O_Si_bridges": 42, "oxygens_on_one_Si": 12, "O_O_bonds": 0}, "structure_from_the_learned_potentials": {"cell_angstrom": [10.5, 10.5, 30.0], "elements": "O O O O O O O O O Si O O Si Si O Si Si Si O O O O O O O Si O O O O O Si O O O O O O O O O O Si Si Si O Si O O O Si O O O Si Si O O Si Si Si O Si O Si Si O O Si O Si Si O Hf O O Hf Hf Hf O O Hf Hf O O O O Hf O O O O Hf Hf Hf Hf Hf O O O O Hf Hf O O O Hf O Hf O O O Hf Hf O O Hf O O Hf O Hf O O O Hf Hf O O O O O O Hf O O O O O O O O O O Po Po Po Po Po O O O O O O O O Po O O O O O O O O Po Po", "tags": "011011101101010001010010001001110010000111001101111111010001000001001111211122121221111211221111112221122222122211212222221212211111221222121111111111111111111111111111", "positions_angstrom": [[2.528, 2.356, 7.97], [3.381, 9.016, 10.094], [0.188, 1.682, 12.674], [9.384, 2.866, 5.697], [2.662, 2.506, 12.493], [0.506, 4.187, 11.927], [7.703, 8.366, 12.798], [5.701, 1.542, 8.355], [4.362, 2.093, 10.569], [1.962, 8.308, 9.972], [9.777, 0.232, 5.967], [1.702, 7.294, 11.222], [1.121, 2.605, 8.744], [0.138, 0.965, 14.199], [4.651, 5.591, 5.427], [5.046, 5.304, 8.582], [5.757, 1.38, 6.742], [9.884, 9.732, 9.969], [10.267, 6.33, 7.783], [0.238, 2.196, 15.242], [6.161, 8.542, 8.085], [0.676, 4.146, 8.587], [3.796, 8.083, 12.569], [8.3, 8.687, 6.415], [2.06, 7.514, 8.568], [2.782, 2.344, 6.351], [3.836, 0.073, 12.14], [6.246, 7.569, 5.642], [6.214, 5.723, 7.55], [9.298, 0.617, 10.578], [0.984, 9.599, 9.967], [9.495, 4.754, 11.619], [2.756, 3.814, 5.664], [6.211, 10.37, 6.268], [7.01, 2.055, 10.454], [10.495, 1.789, 7.903], [9.468, 9.701, 8.421], [2.093, 6.323, 6.258], [4.251, 1.66, 6.129], [5.693, 8.993, 10.769], [1.227, 2.218, 10.302], [9.452, 8.465, 10.862], [6.706, 8.83, 6.588], [8.045, 3.649, 6.284], [4.223, 9.174, 11.449], [4.69, 1.316, 15.629], [3.29, 5.213, 6.246], [1.356, 7.749, 13.834], [6.838, 7.025, 15.088], [4.932, 6.648, 9.51], [4.007, 1.664, 12.071], [5.57, 4.033, 9.415], [5.27, 1.926, 13.057], [7.347, 7.194, 10.313], [1.117, 7.121, 7.297], [5.805, 1.261, 14.474], [1.428, 1.684, 5.703], [7.371, 4.934, 5.455], [9.78, 4.975, 8.549], [1.182, 2.698, 11.844], [6.162, 5.963, 5.944], [6.855, 2.518, 6.307], [9.676, 9.382, 6.851], [8.59, 4.231, 7.724], [10.389, 1.69, 6.271], [6.032, 7.871, 9.6], [3.717, 4.89, 7.776], [0.492, 8.458, 6.605], [8.341, 7.541, 11.571], [9.29, 5.082, 10.056], [5.659, 2.445, 9.679], [2.407, 7.197, 12.711], [3.507, 9.076, 24.573], [5.234, 3.028, 16.524], [3.558, 8.076, 20.614], [7.057, 0.257, 20.858], [1.758, 2.675, 24.142], [1.759, 7.924, 24.14], [10.43, 4.294, 19.239], [7.01, 6.635, 24.509], [0.001, 0.238, 20.81], [3.507, 5.26, 23.042], [5.258, 7.923, 24.141], [3.48, 0.268, 20.895], [8.716, 3.06, 18.786], [8.979, 4.573, 14.848], [6.834, 4.456, 16.575], [0.012, 0.01, 23.041], [8.71, 5.558, 19.002], [3.516, 5.581, 20.903], [0.006, 3.826, 24.566], [5.257, 9.39, 22.753], [1.702, 1.589, 20.423], [5.319, 1.614, 20.385], [5.288, 6.877, 20.461], [0.017, 9.444, 19.017], [7.052, 4.331, 19.227], [0.014, 8.082, 20.611], [0.009, 6.636, 24.509], [3.51, 1.386, 24.515], [1.759, 4.139, 22.75], [7.097, 9.52, 19.124], [3.461, 9.548, 19.169], [8.761, 9.394, 22.749], [1.761, 1.413, 22.561], [8.762, 6.665, 22.554], [8.758, 2.673, 24.135], [0.009, 9.077, 24.566], [8.753, 1.636, 20.376], [7.006, 3.824, 24.562], [5.255, 1.411, 22.555], [7.01, 1.384, 24.506], [8.77, 6.973, 20.428], [1.762, 6.99, 20.438], [5.258, 6.662, 22.557], [6.998, 8.079, 20.632], [5.257, 2.674, 24.136], [8.758, 4.142, 22.747], [8.764, 1.414, 22.553], [0.008, 5.259, 23.04], [1.761, 6.661, 22.557], [7.009, 0.008, 23.04], [6.854, 2.398, 15.0], [3.508, 3.827, 24.568], [3.775, 9.155, 17.019], [7.008, 5.259, 23.04], [3.508, 0.009, 23.046], [10.495, 5.56, 20.913], [5.28, 0.218, 18.97], [4.747, 4.387, 14.89], [1.643, 5.605, 18.95], [3.584, 2.716, 20.522], [1.761, 9.388, 22.748], [8.76, 7.926, 24.137], [5.497, 5.67, 18.834], [3.508, 6.634, 24.512], [0.009, 1.385, 24.512], [5.256, 4.141, 22.746], [8.764, 8.312, 18.845], [7.009, 9.075, 24.566], [8.747, 0.309, 18.834], [5.305, 8.236, 18.84], [10.432, 2.776, 20.667], [6.996, 2.817, 20.634], [5.178, 7.665, 16.853], [7.872, 8.978, 14.814], [6.972, 5.009, 14.569], [2.76, 4.92, 15.074], [9.208, 3.122, 16.309], [0.089, 9.159, 16.768], [1.407, 0.006, 14.395], [6.403, 10.272, 14.144], [6.98, 5.512, 20.93], [1.637, 3.055, 18.972], [0.038, 4.296, 17.145], [3.111, 6.672, 15.949], [1.776, 0.295, 18.879], [8.184, 1.532, 12.013], [8.991, 6.17, 12.257], [1.775, 8.317, 18.86], [5.571, 2.906, 18.522], [3.398, 3.728, 16.885], [6.743, 9.099, 16.819], [8.477, 3.581, 12.124], [9.179, 0.265, 14.095], [2.875, 5.701, 13.092], [1.746, 8.858, 15.646], [3.306, 4.267, 19.043]]}, "structure_after_r2SCAN": {"cell_angstrom": [10.5, 10.5, 30.0], "elements": "O O O O O O O O O Si O O Si Si O Si Si Si O O O O O O O Si O O O O O Si O O O O O O O O O O Si Si Si O Si O O O Si O O O Si Si O O Si Si Si O Si O Si Si O O Si O Si Si O Hf O O Hf Hf Hf O O Hf Hf O O O O Hf O O O O Hf Hf Hf Hf Hf O O O O Hf Hf O O O Hf O Hf O O O Hf Hf O O Hf O O Hf O Hf O O O Hf Hf O O O O O O Hf O O O O O O O O O O Po Po Po Po Po O O O O O O O O Po O O O O O O O O Po Po", "tags": "011011101101010001010010001001110010000111001101111111010001000001001111211122121221111211221111112221122222122211212222221212211111221222121111111111111111111111111111", "positions_angstrom": [[2.528, 2.356, 7.97], [3.42, 9.111, 10.02], [0.283, 1.645, 12.672], [9.384, 2.866, 5.697], [2.679, 2.627, 12.479], [0.489, 4.211, 11.968], [7.861, 8.482, 12.807], [5.701, 1.542, 8.355], [4.282, 2.195, 10.479], [2.002, 8.387, 9.923], [9.777, 0.232, 5.967], [1.768, 7.417, 11.197], [1.121, 2.605, 8.744], [0.169, 1.103, 14.267], [4.651, 5.591, 5.427], [5.046, 5.304, 8.582], [5.757, 1.38, 6.742], [9.907, 9.729, 9.96], [10.267, 6.33, 7.783], [0.247, 2.485, 15.133], [6.161, 8.542, 8.085], [0.676, 4.146, 8.587], [3.9, 8.206, 12.503], [8.3, 8.687, 6.415], [2.06, 7.514, 8.568], [2.782, 2.344, 6.351], [3.86, 0.192, 12.072], [6.246, 7.569, 5.642], [6.214, 5.723, 7.55], [9.289, 0.584, 10.601], [1.013, 9.669, 9.919], [9.468, 4.749, 11.619], [2.756, 3.814, 5.664], [6.211, 10.37, 6.268], [6.928, 1.974, 10.484], [10.495, 1.789, 7.903], [9.468, 9.701, 8.421], [2.093, 6.323, 6.258], [4.251, 1.66, 6.129], [5.736, 9.091, 10.707], [1.214, 2.242, 10.306], [9.526, 8.412, 10.802], [6.706, 8.83, 6.588], [8.045, 3.649, 6.284], [4.269, 9.3, 11.371], [4.598, 1.422, 15.434], [3.29, 5.213, 6.246], [1.505, 7.9, 13.812], [6.781, 7.241, 15.149], [4.946, 6.657, 9.516], [4.001, 1.788, 11.999], [5.627, 4.051, 9.4], [5.292, 2.104, 12.923], [7.338, 7.231, 10.356], [1.117, 7.121, 7.297], [5.782, 1.427, 14.351], [1.428, 1.684, 5.703], [7.371, 4.934, 5.455], [9.78, 4.975, 8.549], [1.178, 2.727, 11.846], [6.162, 5.963, 5.944], [6.855, 2.518, 6.307], [9.676, 9.382, 6.851], [8.59, 4.231, 7.724], [10.389, 1.69, 6.271], [6.045, 7.891, 9.602], [3.717, 4.89, 7.776], [0.492, 8.458, 6.605], [8.38, 7.584, 11.577], [9.303, 5.098, 10.056], [5.644, 2.461, 9.66], [2.495, 7.354, 12.667], [3.164, 9.737, 24.155], [5.031, 3.181, 16.326], [3.179, 8.756, 20.201], [6.689, 0.922, 20.435], [1.415, 3.336, 23.725], [1.416, 8.585, 23.723], [10.122, 4.953, 18.864], [6.667, 7.296, 24.092], [-0.357, 0.918, 20.411], [3.164, 5.921, 22.625], [4.916, 8.584, 23.724], [3.155, 0.935, 20.462], [8.417, 3.696, 18.394], [8.762, 4.742, 14.615], [6.618, 4.709, 16.43], [-0.331, 0.672, 22.624], [8.417, 6.224, 18.58], [3.231, 6.22, 20.429], [-0.337, 4.487, 24.149], [4.914, 10.052, 22.336], [1.365, 2.239, 20.032], [4.996, 2.292, 20.003], [4.93, 7.557, 20.052], [-0.366, 10.113, 18.612], [6.769, 4.972, 18.754], [-0.308, 8.731, 20.178], [-0.334, 7.297, 24.091], [3.167, 2.047, 24.098], [1.416, 4.8, 22.333], [6.736, 10.168, 18.724], [3.112, 10.221, 18.756], [8.418, 10.055, 22.332], [1.418, 2.074, 22.143], [8.419, 7.326, 22.137], [8.415, 3.334, 23.718], [-0.334, 9.739, 24.149], [8.419, 2.294, 20.001], [6.663, 4.485, 24.144], [4.912, 2.072, 22.137], [6.667, 2.045, 24.088], [8.423, 7.622, 20.032], [1.417, 7.624, 20.014], [4.915, 7.323, 22.14], [6.616, 8.74, 20.233], [4.914, 3.335, 23.718], [8.415, 4.804, 22.33], [8.421, 2.076, 22.136], [-0.335, 5.92, 22.623], [1.418, 7.322, 22.14], [6.666, 0.669, 22.622], [6.766, 2.578, 14.959], [3.166, 4.488, 24.151], [3.298, 9.492, 16.529], [6.664, 5.921, 22.623], [3.166, 0.67, 22.629], [10.158, 6.232, 20.511], [4.912, 0.939, 18.488], [4.587, 4.476, 14.733], [1.299, 6.249, 18.543], [3.257, 3.408, 20.092], [1.418, 10.049, 22.331], [8.417, 8.587, 23.72], [5.254, 6.489, 18.234], [3.165, 7.296, 24.095], [-0.334, 2.046, 24.095], [4.913, 4.802, 22.329], [8.384, 8.968, 18.506], [6.666, 9.737, 24.148], [8.383, 0.981, 18.414], [4.888, 8.937, 18.433], [10.092, 3.451, 20.298], [6.71, 3.492, 20.244], [4.95, 8.046, 16.593], [7.914, 9.242, 14.83], [6.796, 5.314, 14.475], [2.618, 5.029, 14.901], [9.126, 3.391, 16.087], [-0.401, 9.783, 16.567], [1.358, 0.065, 14.621], [6.507, 10.526, 13.922], [6.59, 6.169, 20.456], [1.309, 3.713, 18.624], [-0.186, 4.787, 16.773], [3.068, 6.624, 16.002], [1.425, 0.94, 18.491], [8.17, 1.49, 11.998], [8.935, 6.164, 12.25], [1.439, 8.942, 18.362], [5.207, 3.604, 18.306], [3.133, 3.728, 16.64], [6.514, 9.562, 16.562], [8.501, 3.509, 12.037], [9.144, 0.515, 14.161], [2.972, 5.849, 12.998], [1.383, 8.897, 15.804], [2.985, 4.853, 18.585]]}, "run_times": ["melt and quench of 2 cells with the learned potential PET-MAD, 64 runs (168 atoms): 2,073 to 5,626 s each on 4 vCPUs (AMD EPYC, Intel Xeon).", "r²SCAN relaxation, 128 runs (168 atoms): 518 to 2,267 s each on 16 vCPUs (AMD EPYC, Intel Xeon).", "HSE06 single point, 4 runs (168 atoms): 678 to 897 s each on 16 vCPUs (AMD EPYC)."]}